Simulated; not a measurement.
{"formula": "Sr2Pd6GaGe", "space_group": "C2/m", "property": "electric field gradients and quadrupole couplings", "method": {"name": "r²SCAN", "program": "our DFT code", "known_error": "In our tests on 74 crystals, 83 quadrupole couplings of various elements lay typically 10% from the measured ones, and within 25% four times in five, though small ones can be far off."}, "notes": ["The gradients are for atoms at rest. Vzz is the tensor's principal value of largest size. A coupling is the size of eQVzz/h, for the isotope's tabulated quadrupole moment Q (Stone, IAEA, INDC(NDS)-0833, 2021). A site's number counts its element's sites in the structure's order."], "caution": "Some of these results are doubtful; see the notes after them.", "structure": {"cell": {"a": 12.088, "b": 5.624, "c": 8.194, "beta": 131.75}, "sites": [["Sr", "4i", 0.2534, 0, 0.7942], ["Pd", "4i", 0.2491, 0, 0.3814], ["Pd", "8j", 0.0158, 0.2468, 0.271], ["Ga", "2a", 0, 0, 0], ["Ge", "2d", 0, 0.5, 0.5]], "relaxed_in": "r²SCAN", "starting_structure": "a calculated one from the Alexandria database"}, "values": {"sites": {"Sr": {"Vzz_1e21_V_per_m2": -0.68, "asymmetry": 0.98, "isotope": "87Sr", "quadrupole_coupling_size_MHz": 5.02, "highest_NQR_line_MHz": 0.768}, "Pd1": {"Vzz_1e21_V_per_m2": -8.67, "asymmetry": 0.18, "isotope": "105Pd", "quadrupole_coupling_size_MHz": 138, "highest_NQR_line_MHz": 41.2}, "Pd2": {"Vzz_1e21_V_per_m2": -11.0, "asymmetry": 0.35, "isotope": "105Pd", "quadrupole_coupling_size_MHz": 175, "highest_NQR_line_MHz": 51.5}, "Ga": {"Vzz_1e21_V_per_m2": -13.3, "asymmetry": 0.11, "Vzz_axis": "at 39° to its shortest bond (to Pd)", "isotope": "69Ga", "quadrupole_coupling_size_MHz": 55.1, "highest_NQR_line_MHz": 27.6}, "Ge": {"Vzz_1e21_V_per_m2": -12.7, "asymmetry": 0.11, "isotope": "73Ge", "quadrupole_coupling_size_MHz": 60.4, "highest_NQR_line_MHz": 10.1}}}, "ground_state": {"method": "r²SCAN", "program": "our DFT code", "energy_above_hull_meV_per_atom": 64, "magnetic_order": "none"}, "notes_on_the_results": {"notes": ["By Löwdin's projections, Ga's p orbital along the axis of Vzz holds 0.95 electrons, and the two across it 0.68 each on average. These counts move charge from anions to cations, so they compare only between sites with like neighbours, and to about 0.03 electron. In our tests such counts followed large changes of a gradient, but not always those of about 10%.", "The gradient at Pd1 and Pd2 is what is left of large parts that cancel. In our repeats of gradients over 0.3 × 10²¹ V/m² that passed our other checks, our DFT code's and VASP's sizes differed by over a quarter at 3 of 36 sites of Pd and 12 of 55 of Pt.", "At Sr, Pd1, Pd2 and Ge, a coarser mesh of k-points may change the gradient by up to a quarter, or by 0.04 × 10²¹ V/m² where it is small.", "Where the asymmetry is near 1, Vzz's sign and axis say little."]}, "run_times": {"this_property": ["Our DFT code, r²SCAN single point with electric field gradients, 2 runs (10 atoms): 20 s (1,008 k-points) and 55 s (2,025 k-points) on 16 vCPUs.", "Our DFT code, r²SCAN single point (10 atoms, 486 k-points): 17 s on 16 vCPUs (AMD EPYC).", "Together these used 25 vCPU-minutes."]}}